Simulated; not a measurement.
{"formula": "CaNiSb", "space_group": "I4_1md", "property": "optical response and colour of a metal", "method": {"name": "r²SCAN", "program": "dft", "known_error": "In our tests on 21 metals, its reflectance near 633 nm missed the measured one by 4 percentage points in the median, but by 19 to 28 in copper, TiN and AuAl₂, and in an earlier test by 38 in VN."}, "notes": ["The spectrum is that of independent particles, without local fields or spin–orbit coupling. The free electrons' damping isn't calculated, but taken as 0.1 eV. The transitions between bands are smeared by 0.1 eV, and their lifetimes, which would smooth peaks and dips, are left out.", "A reflectance is a flat surface's at normal incidence, and the colour is that of its mirror reflection in daylight. They and ε are means over polarisations. The film is free-standing and has that mean ε, and the sunlight is AM1.5G. The sphere is far smaller than the wavelength, and a value for a range is a mean over photon energy.", "The lowest plasmon is taken as the first energy at which ε₁ rises through zero with an ε₂ under 2, or under 5 if that zero is sharp. The strongest peak of energy loss can lie far higher. Over 8 eV ε₁ often grazes zero, so the plasmon can be many eV wide, and another zero could have counted. Its energy hasn't been tested against measurement."], "caution": "The crystal's structure or ground state is in some doubt; see the notes after the results.", "structure": {"cell": {"a": 4.291, "c": 14.765}, "sites": [["Ca", "4a", 0, 0, 0], ["Ni", "4a", 0, 0, 0.4158], ["Sb", "4a", 0, 0, 0.5829]], "relaxed_in": "r²SCAN", "starting_structure": "a calculated one from the Alexandria database"}, "values": {"unscreened_plasma_energy_of_free_electrons_eV": 3.72, "polarisation_of_plasmon_and_onset": "none, as they are those of the mean ε", "lowest_plasmon_eV": 13.42, "interband_onset_eV": null, "reflectance_percent": {"450 nm": 35, "550 nm": 46, "633 nm": 54, "650 nm": 56}, "permittivity_at_633_nm": {"ε1": -4.9, "ε2": 8.6}, "interband_ε2": {"0.5 eV": 11, "0.75 eV": 15, "1 eV": 14, "1.25 eV": 18, "1.5 eV": 21, "2 eV": 8.0, "3 eV": 4.0, "5 eV": 6.9}, "plasmonic_quality_−ε1/ε2_at_633_nm": 0.57, "colour_CIELAB": {"L*": 74, "a*": 2, "b*": 14, "C*": 14}, "sunlight_absorbed_by_an_opaque_piece_percent": 51, "daylight_through_a_10_nm_film_percent": 49, "width_of_hyperbolic_range_eV": 0.0, "absorption_of_a_small_sphere_in_water_um2_per_um3": {"400 to 700 nm": 31, "700 to 1350 nm": 7.9}, "mean_interband_ε2_from_800_to_2500_nm": 16}, "ground_state": {"method": "r²SCAN", "program": "dft", "energy_above_hull_meV_per_atom": 46, "magnetic_order": "none"}, "notes_on_the_results": {"notes": ["The free electrons' plasma energy is 3.72 eV (3.7 across c and 3.8 along c). The mean ε₁ first rises through zero at 0.99 eV, but with an ε₂ of 15 that is too damped to count as a plasmon. The lowest zero that is sharp, or has little loss, is the plasmon at 13.42 eV.", "Up to 8 eV, the mean ε₂ of the transitions between bands has local peaks of 22 at 1.4 eV, 7.2 at 4.1 eV and 7.2 at 6.4 eV. It is already over 1 at 0.3 eV, the lowest energy that is looked at, so no onset is given. A clear window, in which it stays under 1 just above the plasmon, is looked for only where the plasmon lies under 5 eV.", "At 633 nm, by axis, ε is −0.22 + 9.3i across c and −14 + 7.1i along c. Depending on the polarisation, it reflects 42% across c and 80% along c, a contrast of 39 points by the unrounded values.", "Between 0.5 and 5 eV, a small sphere of it in water absorbs with its most prominent peak at 2.76 eV, where its cross-section for each volume is 43 μm² per μm³ and ε is −0.62 + 3.7i. By 5 eV that cross-section has risen further, to 53. The sphere's plasmon needs ε₁ near −3.5 and a small ε₂.", "From 1.99 eV to 2.56 eV, ε₁ is negative for one polarisation and positive for another, and that is the widest of several such stretches. But to count as hyperbolic it has to be larger in size than ε₂ in both, and no such range is 0.05 eV wide. Within that stretch it comes nearest at 2.36 eV, where ε is 1.3 + 8.2i across c and −4.4 + 4.5i along c.", "The remaining notes are on the crystal's structure and ground state.", "Another structure of this formula, one built by analogy with a form of CaPdSb, in space group Pnma, lies 31 meV per atom below the crystal."]}, "run_times": {"this_property": ["r²SCAN single point with independent-particle optics (6 atoms, 400 k-points, 200-point k-mesh for the optics, 103 bands, k·p interpolation between the k-points): 52 s on 4 vCPUs (AMD EPYC)."]}}